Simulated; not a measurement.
{"material": "amorphous Si₀.₈Ga₀.₂O₁.₉ on GaN", "family": "amorphous insulators on GaN and silicon carbide", "design": {"channel": "GaN", "host": "Si", "guest": "Ga", "share": 0.2, "nitrogen": 0}, "what": "one periodic stack of amorphous Si₀.₈Ga₀.₂O₁.₉ and GaN(0001), with two interfaces", "formula": "Ga128H18N120O85Si32", "method": "Quenched from the melt with the learned potential PET-MAD, and partly relaxed in r²SCAN with the channel's inner planes held. The barriers use this stack's line-up, HSE06 edges for the channel, and dielectric-dependent PBE0 edges for the vibrating glass. The channel is two mirrored halves, whose backs are capped with hydrogen and face each other across a gap.", "check_against_measurements": {"summary": "Barriers for holes were compared with 18 photoemission values from three groups, mostly of simple oxides on GaN. A change of insulator within one group's values was 0.63 eV off, against 1.03 eV for predicting no change, but among the metal oxides alone it was hardly better than predicting no change. Barriers for electrons failed the same check (1.6 eV off, no better than no change), and oxynitrides, the interface's own dipole and the other properties are unchecked.", "properties": {"barrier for holes": {"bar": "missed, with an error in a change of 0.63 eV, where 0.5 was allowed and predicting no change gives 1.03", "least_change_taken_as_resolved": "0.65 eV"}}, "failed": {"barrier for electrons": "an error in a change of 1.63 eV, against a bar of 0.50 and 1.60 for predicting no change"}}, "known_limit": "Against 12 measured cases on GaN and SiC, ten of this method's conduction edges were within about 0.8 eV, as often high as low. MgO's was about 3 eV too low, and that of an oxide of Al and Ti 1.5 eV too high. So a change in the barrier for electrons between insulators was no better than predicting none.", "caveats": ["By our own rule, a cell is partly crystallised if its cations' strongest Bragg peak is over half a perfect crystal's. Glassy ones have 0.15 to 0.4 of it, and some lie between.", "The hybrid's gaps of these glasses can miss those of real films by about 2 eV either way. Silica's is 9.9 eV against a measured 8.9 (Afanas'ev and Stesmans, 2000), and MgO's barriers on GaN are 2.3 eV for holes and 0.1 for electrons, against a measured 1.2 and 2.8 (Supardan and colleagues, 2019)."], "against_photoemission": "This very pair wasn't compared. In the check's SiO₂ on GaN, the barrier for holes is within 0.1 eV of the median of 2 series of measurements (whose values span 1.2 eV). This design may miss by another amount.", "quench_ps": 13.8, "partly_crystallised": false, "strongest_bragg_peak_of_the_cations": 0.24, "barriers_ev": {"electrons": 2.853, "holes": 2.211}, "r2scan_gap_at_one_k_point_ev": 2.392, "largest_force_left_ev_angstrom": 0.13, "structure_from_learned_potential": {"lattice_angstrom": [[9.567, 5.524, 0.0], [-9.567, 5.524, 0.0], [0.0, 0.0, 47.226]], "sites_fractional": [["Ga", 0.0098, 0.5028, 0.5933], ["Ga", 0.1634, 0.8299, 0.593], ["Ga", 0.0081, 0.001, 0.5901], ["Ga", 0.1809, 0.3405, 0.5933], ["Ga", 0.3449, 0.6715, 0.5927], ["Ga", 0.3365, 0.1669, 0.5936], ["Ga", 0.5097, 0.5036, 0.595], ["Ga", 0.6786, 0.8429, 0.5963], ["Ga", 0.506, 0.0016, 0.5945], ["Ga", 0.6706, 0.3287, 0.5935], ["Ga", 0.8395, 0.6704, 0.5958], ["Ga", 0.8473, 0.1703, 0.5934], ["N", 0.1747, 0.6674, 0.5803], ["N", 0.3352, 0.9976, 0.5812], ["N", 0.1746, 0.1729, 0.5795], ["N", 0.3436, 0.5037, 0.5792], ["N", 0.5109, 0.8399, 0.5809], ["N", 0.5079, 0.3343, 0.5812], ["N", 0.6729, 0.673, 0.5818], ["N", 0.8404, 0.0047, 0.5789], ["N", 0.6766, 0.1673, 0.5809], ["N", 0.839, 0.4989, 0.5815], ["N", 0.9997, 0.8305, 0.5783], ["N", 0.011, 0.3376, 0.5805], ["Ga", 0.1679, 0.6666, 0.539], ["Ga", 0.3333, 0.9993, 0.5395], ["Ga", 0.1679, 0.1682, 0.5385], ["Ga", 0.3347, 0.5004, 0.5388], ["Ga", 0.5024, 0.8346, 0.5395], ["Ga", 0.501, 0.3341, 0.5394], ["Ga", 0.6676, 0.6682, 0.5402], ["Ga", 0.833, 1.0, 0.5386], ["Ga", 0.6679, 0.1666, 0.5392], ["Ga", 0.834, 0.5004, 0.5396], ["Ga", 0.9991, 0.8321, 0.5381], ["Ga", 0.0014, 0.3337, 0.539], ["N", 0.0, 0.5, 0.5256], ["N", 0.1667, 0.8333, 0.5256], ["N", 0.0, 0.0, 0.5256], ["N", 0.1667, 0.3333, 0.5256], ["N", 0.3333, 0.6667, 0.5256], ["N", 0.3333, 0.1667, 0.5256], ["N", 0.5, 0.5, 0.5256], ["N", 0.6667, 0.8333, 0.5256], ["N", 0.5, 0.0, 0.5256], ["N", 0.6667, 0.3333, 0.5256], ["N", 0.8333, 0.6667, 0.5256], ["N", 0.8333, 0.1667, 0.5256], ["Ga", 0.0, 0.5, 0.4841], ["Ga", 0.1667, 0.8333, 0.4841], ["Ga", 0.0, 0.0, 0.4841], ["Ga", 0.1667, 0.3333, 0.4841], ["Ga", 0.3333, 0.6667, 0.4841], ["Ga", 0.3333, 0.1667, 0.4841], ["Ga", 0.5, 0.5, 0.4841], ["Ga", 0.6667, 0.8333, 0.4841], ["Ga", 0.5, 0.0, 0.4841], ["Ga", 0.6667, 0.3333, 0.4841], ["Ga", 0.8333, 0.6667, 0.4841], ["Ga", 0.8333, 0.1667, 0.4841], ["N", 0.1667, 0.6667, 0.4706], ["N", 0.3333, 1.0, 0.4706], ["N", 0.1667, 0.1667, 0.4706], ["N", 0.3333, 0.5, 0.4706], ["N", 0.5, 0.8333, 0.4706], ["N", 0.5, 0.3333, 0.4706], ["N", 0.6667, 0.6667, 0.4706], ["N", 0.8333, 1.0, 0.4706], ["N", 0.6667, 0.1667, 0.4706], ["N", 0.8333, 0.5, 0.4706], ["N", 0.0, 0.8333, 0.4706], ["N", 1.0, 0.3333, 0.4706], ["Ga", 0.1667, 0.6667, 0.4291], ["Ga", 0.3333, 1.0, 0.4291], ["Ga", 0.1667, 0.1667, 0.4291], ["Ga", 0.3333, 0.5, 0.4291], ["Ga", 0.5, 0.8333, 0.4291], ["Ga", 0.5, 0.3333, 0.4291], ["Ga", 0.6667, 0.6667, 0.4291], ["Ga", 0.8333, 1.0, 0.4291], ["Ga", 0.6667, 0.1667, 0.4291], ["Ga", 0.8333, 0.5, 0.4291], ["Ga", 0.0, 0.8333, 0.4291], ["Ga", 1.0, 0.3333, 0.4291], ["N", 0.0, 0.5, 0.4156], ["N", 0.1667, 0.8333, 0.4156], ["N", 0.0, 0.0, 0.4156], ["N", 0.1667, 0.3333, 0.4156], ["N", 0.3333, 0.6667, 0.4156], ["N", 0.3333, 0.1667, 0.4156], ["N", 0.5, 0.5, 0.4156], ["N", 0.6667, 0.8333, 0.4156], ["N", 0.5, 0.0, 0.4156], ["N", 0.6667, 0.3333, 0.4156], ["N", 0.8333, 0.6667, 0.4156], ["N", 0.8333, 0.1667, 0.4156], ["Ga", 0.0, 0.5, 0.3741], ["Ga", 0.1667, 0.8333, 0.3741], ["Ga", 0.0, 0.0, 0.3741], ["Ga", 0.1667, 0.3333, 0.3741], ["Ga", 0.3333, 0.6667, 0.3741], ["Ga", 0.3333, 0.1667, 0.3741], ["Ga", 0.5, 0.5, 0.3741], ["Ga", 0.6667, 0.8333, 0.3741], ["Ga", 0.5, 0.0, 0.3741], ["Ga", 0.6667, 0.3333, 0.3741], ["Ga", 0.8333, 0.6667, 0.3741], ["Ga", 0.8333, 0.1667, 0.3741], ["N", 0.1667, 0.6667, 0.3606], ["N", 0.3333, 1.0, 0.3606], ["N", 0.1667, 0.1667, 0.3606], ["N", 0.3333, 0.5, 0.3606], ["N", 0.5, 0.8333, 0.3606], ["N", 0.5, 0.3333, 0.3606], ["N", 0.6667, 0.6667, 0.3606], ["N", 0.8333, 1.0, 0.3606], ["N", 0.6667, 0.1667, 0.3606], ["N", 0.8333, 0.5, 0.3606], ["N", 0.0, 0.8333, 0.3606], ["N", 1.0, 0.3333, 0.3606], ["H", 0.3333, 1.0, 0.339], ["H", 0.1667, 0.1667, 0.339], ["H", 0.3333, 0.5, 0.339], ["H", 0.5, 0.8333, 0.339], ["H", 0.6667, 0.6667, 0.339], ["H", 0.6667, 0.1667, 0.339], ["H", 0.8333, 0.5, 0.339], ["H", 0.0, 0.8333, 0.339], ["H", 1.0, 0.3333, 0.339], ["Ga", 0.9969, 0.4972, 0.0011], ["Ga", 0.1653, 0.8319, 0.9986], ["Ga", 0.9938, 0.0004, 0.9993], ["Ga", 0.1647, 0.3284, 0.0002], ["Ga", 0.33, 0.6652, 0.0031], ["Ga", 0.3511, 0.1739, 0.0004], ["Ga", 0.4967, 0.4998, 0.9998], ["Ga", 0.6588, 0.8323, 0.9993], ["Ga", 0.5033, 0.0015, 0.0017], ["Ga", 0.6605, 0.3252, 0.9993], ["Ga", 0.8257, 0.6638, 0.9998], ["Ga", 0.8343, 0.182, 0.9993], ["N", 0.1633, 0.6655, 0.0136], ["N", 0.332, 0.9972, 0.0126], ["N", 0.1723, 0.1617, 0.012], ["N", 0.3287, 0.4986, 0.0136], ["N", 0.4937, 0.8286, 0.015], ["N", 0.5055, 0.3421, 0.0153], ["N", 0.6623, 0.6678, 0.0141], ["N", 0.827, 0.0062, 0.0122], ["N", 0.6651, 0.1679, 0.0154], ["N", 0.8298, 0.4966, 0.0127], ["N", 0.9977, 0.8317, 0.012], ["N", 0.0027, 0.3371, 0.0152], ["Ga", 0.1658, 0.6665, 0.0553], ["Ga", 0.3331, 0.9995, 0.0547], ["Ga", 0.1676, 0.1655, 0.0543], ["Ga", 0.3328, 0.4993, 0.0552], ["Ga", 0.5002, 0.833, 0.0558], ["Ga", 0.5013, 0.3348, 0.0557], ["Ga", 0.666, 0.6666, 0.0549], ["Ga", 0.832, 0.0013, 0.0542], ["Ga", 0.6674, 0.1677, 0.0556], ["Ga", 0.8322, 0.499, 0.0545], ["Ga", 0.9997, 0.8329, 0.0542], ["Ga", 0.0, 0.3336, 0.0555], ["N", 0.0, 0.5, 0.0685], ["N", 0.1667, 0.8333, 0.0685], ["N", 0.0, 0.0, 0.0685], ["N", 0.1667, 0.3333, 0.0685], ["N", 0.3333, 0.6667, 0.0685], ["N", 0.3333, 0.1667, 0.0685], ["N", 0.5, 0.5, 0.0685], ["N", 0.6667, 0.8333, 0.0685], ["N", 0.5, 0.0, 0.0685], ["N", 0.6667, 0.3333, 0.0685], ["N", 0.8333, 0.6667, 0.0685], ["N", 0.8333, 0.1667, 0.0685], ["Ga", 0.0, 0.5, 0.11], ["Ga", 0.1667, 0.8333, 0.11], ["Ga", 0.0, 0.0, 0.11], ["Ga", 0.1667, 0.3333, 0.11], ["Ga", 0.3333, 0.6667, 0.11], ["Ga", 0.3333, 0.1667, 0.11], ["Ga", 0.5, 0.5, 0.11], ["Ga", 0.6667, 0.8333, 0.11], ["Ga", 0.5, 0.0, 0.11], ["Ga", 0.6667, 0.3333, 0.11], ["Ga", 0.8333, 0.6667, 0.11], ["Ga", 0.8333, 0.1667, 0.11], ["N", 0.1667, 0.6667, 0.1235], ["N", 0.3333, 1.0, 0.1235], ["N", 0.1667, 0.1667, 0.1235], ["N", 0.3333, 0.5, 0.1235], ["N", 0.5, 0.8333, 0.1235], ["N", 0.5, 0.3333, 0.1235], ["N", 0.6667, 0.6667, 0.1235], ["N", 0.8333, 1.0, 0.1235], ["N", 0.6667, 0.1667, 0.1235], ["N", 0.8333, 0.5, 0.1235], ["N", 0.0, 0.8333, 0.1235], ["N", 1.0, 0.3333, 0.1235], ["Ga", 0.1667, 0.6667, 0.165], ["Ga", 0.3333, 1.0, 0.165], ["Ga", 0.1667, 0.1667, 0.165], ["Ga", 0.3333, 0.5, 0.165], ["Ga", 0.5, 0.8333, 0.165], ["Ga", 0.5, 0.3333, 0.165], ["Ga", 0.6667, 0.6667, 0.165], ["Ga", 0.8333, 1.0, 0.165], ["Ga", 0.6667, 0.1667, 0.165], ["Ga", 0.8333, 0.5, 0.165], ["Ga", 0.0, 0.8333, 0.165], ["Ga", 1.0, 0.3333, 0.165], ["N", 0.0, 0.5, 0.1785], ["N", 0.1667, 0.8333, 0.1785], ["N", 0.0, 0.0, 0.1785], ["N", 0.1667, 0.3333, 0.1785], ["N", 0.3333, 0.6667, 0.1785], ["N", 0.3333, 0.1667, 0.1785], ["N", 0.5, 0.5, 0.1785], ["N", 0.6667, 0.8333, 0.1785], ["N", 0.5, 0.0, 0.1785], ["N", 0.6667, 0.3333, 0.1785], ["N", 0.8333, 0.6667, 0.1785], ["N", 0.8333, 0.1667, 0.1785], ["Ga", 0.0, 0.5, 0.22], ["Ga", 0.1667, 0.8333, 0.22], ["Ga", 0.0, 0.0, 0.22], ["Ga", 0.1667, 0.3333, 0.22], ["Ga", 0.3333, 0.6667, 0.22], ["Ga", 0.3333, 0.1667, 0.22], ["Ga", 0.5, 0.5, 0.22], ["Ga", 0.6667, 0.8333, 0.22], ["Ga", 0.5, 0.0, 0.22], ["Ga", 0.6667, 0.3333, 0.22], ["Ga", 0.8333, 0.6667, 0.22], ["Ga", 0.8333, 0.1667, 0.22], ["N", 0.1667, 0.6667, 0.2335], ["N", 0.3333, 1.0, 0.2335], ["N", 0.1667, 0.1667, 0.2335], ["N", 0.3333, 0.5, 0.2335], ["N", 0.5, 0.8333, 0.2335], ["N", 0.5, 0.3333, 0.2335], ["N", 0.6667, 0.6667, 0.2335], ["N", 0.8333, 1.0, 0.2335], ["N", 0.6667, 0.1667, 0.2335], ["N", 0.8333, 0.5, 0.2335], ["N", 0.0, 0.8333, 0.2335], ["N", 1.0, 0.3333, 0.2335], ["H", 0.3333, 1.0, 0.2551], ["H", 0.1667, 0.1667, 0.2551], ["H", 0.3333, 0.5, 0.2551], ["H", 0.5, 0.8333, 0.2551], ["H", 0.6667, 0.6667, 0.2551], ["H", 0.6667, 0.1667, 0.2551], ["H", 0.8333, 0.5, 0.2551], ["H", 0.0, 0.8333, 0.2551], ["H", 1.0, 0.3333, 0.2551], ["O", 0.4816, 0.1717, 0.673], ["Si", 0.3636, 0.5294, 0.6448], ["O", 0.0134, 0.2915, 0.8468], ["O", 0.6108, 0.0813, 0.7338], ["O", 0.0336, 0.0929, 0.9197], ["O", 0.9502, 0.8321, 0.8749], ["Ga", 0.3654, 0.2055, 0.7173], ["O", 0.0596, 0.4614, 0.8033], ["O", 0.8067, 0.426, 0.9237], ["O", 0.7693, 0.6022, 0.9639], ["Ga", 0.8092, 0.8665, 0.8771], ["Si", 0.0914, 0.9041, 0.8568], ["O", 0.0763, 0.2606, 0.967], ["O", 0.1954, 0.0607, 0.8689], ["O", 0.3977, 0.8575, 0.7025], ["Si", 0.7281, 0.1085, 0.711], ["Si", 0.9391, 0.0278, 0.7093], ["O", 0.7307, 0.9013, 0.6335], ["Ga", 0.099, 0.2824, 0.9298], ["O", 0.3976, 0.8703, 0.7565], ["Si", 0.9758, 0.3914, 0.7742], ["O", 0.6895, 0.2999, 0.6367], ["O", 0.5132, 0.3431, 0.924], ["O", 0.3746, 0.6702, 0.6307], ["O", 0.8928, 0.2193, 0.7773], ["O", 0.0756, 0.7622, 0.6269], ["O", 0.4742, 0.4897, 0.6329], ["O", 0.9755, 0.4596, 0.6335], ["O", 0.9269, 0.7336, 0.7818], ["O", 0.5486, 0.0942, 0.7873], ["Si", 0.7897, 0.4926, 0.8941], ["O", 0.1691, 0.6717, 0.9097], ["O", 0.3233, 0.1748, 0.6311], ["O", 0.0777, 0.4186, 0.7464], ["O", 0.7834, 0.0624, 0.9347], ["O", 0.5726, 0.1233, 0.9236], ["O", 0.5926, 0.7391, 0.9638], ["Si", 0.3236, 0.8947, 0.7283], ["O", 0.4633, 0.3629, 0.7355], ["Si", 0.1207, 0.4419, 0.8332], ["Si", 0.667, 0.2676, 0.8502], ["O", 0.497, 0.7021, 0.814], ["O", 0.6356, 0.7619, 0.8643], ["O", 0.78, 0.9951, 0.7164], ["Ga", 0.8307, 0.4864, 0.6426], ["O", 0.4209, 0.4799, 0.7794], ["Si", 0.4176, 0.5296, 0.8114], ["O", 0.4771, 0.5805, 0.9223], ["O", 0.8572, 0.2634, 0.7168], ["O", 0.374, 0.5684, 0.6781], ["Si", 0.0048, 0.7799, 0.7147], ["Si", 0.5136, 0.4142, 0.7673], ["O", 0.039, 0.5339, 0.958], ["Si", 0.8253, 0.0579, 0.789], ["Si", 0.4199, 0.4156, 0.932], ["Si", 0.8626, 0.1512, 0.8518], ["O", 0.686, 0.1183, 0.6781], ["O", 0.5051, 0.1654, 0.8389], ["Si", 0.9084, 0.3892, 0.9409], ["O", 0.7895, 0.8462, 0.9176], ["Ga", 0.2055, 0.1161, 0.9043], ["O", 0.3524, 0.0517, 0.731], ["O", 0.9831, 0.9154, 0.7194], ["Si", 0.1232, 0.7884, 0.6595], ["Si", 0.8875, 0.0153, 0.643], ["O", 0.9182, 0.9796, 0.785], ["Si", 0.5572, 0.2177, 0.806], ["Si", 0.5942, 0.1483, 0.6554], ["Si", 0.8451, 0.591, 0.7629], ["Si", 0.1785, 0.6776, 0.9438], ["Si", 0.0235, 0.3178, 0.7186], ["O", 0.3122, 0.0857, 0.9289], ["O", 0.8745, 0.0524, 0.8746], ["O", 0.1548, 0.5639, 0.8565], ["O", 0.5213, 0.026, 0.6327], ["O", 0.4959, 0.2016, 0.9706], ["O", 0.6793, 0.5258, 0.7676], ["O", 0.9136, 0.9372, 0.9642], ["O", 0.1869, 0.8073, 0.9602], ["O", 0.9398, 0.563, 0.8785], ["O", 0.2028, 0.3948, 0.6334], ["Ga", 0.7384, 0.6765, 0.9341], ["O", 0.0542, 0.9106, 0.8234], ["O", 0.5758, 0.9838, 0.9686], ["O", 0.0447, 0.1816, 0.7227], ["O", 0.7506, 0.1952, 0.8628], ["O", 0.9083, 0.1751, 0.633], ["O", 0.2652, 0.4463, 0.8253], ["O", 0.8232, 0.2957, 0.9683], ["O", 0.7786, 0.6035, 0.632], ["O", 0.16, 0.8036, 0.8623], ["O", 0.0055, 0.9945, 0.6281], ["O", 0.2365, 0.9508, 0.6646], ["Si", 0.6208, 0.6988, 0.8334], ["O", 0.4826, 0.2866, 0.7887], ["Si", 0.3192, 0.1196, 0.662], ["O", 0.8031, 0.0654, 0.8225], ["Si", 0.8822, 0.9908, 0.9352], ["O", 0.8878, 0.4712, 0.7681], ["O", 0.9381, 0.042, 0.6753], ["O", 0.6741, 0.9594, 0.7741], ["O", 0.4011, 0.4133, 0.9658], ["O", 0.3196, 0.6623, 0.9543], ["Si", 0.4784, 0.7125, 0.9396], ["Ga", 0.3354, 0.7075, 0.6807], ["Ga", 0.0353, 0.3468, 0.6519], ["O", 0.5242, 0.8533, 0.9211], ["O", 0.735, 0.5977, 0.9011], ["O", 0.2684, 0.1895, 0.6859], ["O", 0.2704, 0.318, 0.9148], ["O", 0.7187, 0.3279, 0.8175], ["O", 0.8815, 0.644, 0.7301], ["O", 0.9921, 0.3509, 0.9181], ["Si", 0.4757, 0.1864, 0.9359], ["O", 0.5396, 0.5254, 0.8312], ["O", 0.0827, 0.3895, 0.6881], ["Si", 0.5555, 0.9952, 0.7635], ["O", 0.9899, 0.7468, 0.6807], ["Si", 0.6149, 0.0107, 0.9359], ["Si", 0.9206, 0.85, 0.802], ["Si", 0.1073, 0.6521, 0.8765], ["O", 0.6757, 0.3763, 0.8734], ["O", 0.7757, 0.7718, 0.8197], ["O", 0.1747, 0.6802, 0.667], ["O", 0.1524, 0.7996, 0.7266]]}, "structure_after_r2scan": {"lattice_angstrom": [[9.567, 5.524, 0.0], [-9.567, 5.524, 0.0], [0.0, 0.0, 47.226]], "sites_fractional": [["Ga", 0.0056, 0.5006, 0.5936], ["Ga", 0.1598, 0.828, 0.5936], ["Ga", 0.0045, 0.9994, 0.591], ["Ga", 0.1766, 0.3386, 0.5934], ["Ga", 0.3402, 0.6697, 0.593], ["Ga", 0.3324, 0.1648, 0.5941], ["Ga", 0.5053, 0.5023, 0.5954], ["Ga", 0.6743, 0.8405, 0.5959], ["Ga", 0.502, 0.0002, 0.5948], ["Ga", 0.6669, 0.3271, 0.5938], ["Ga", 0.8356, 0.6679, 0.5958], ["Ga", 0.8431, 0.1679, 0.5935], ["N", 0.1704, 0.6658, 0.5805], ["N", 0.3316, 0.9961, 0.5814], ["N", 0.1708, 0.1709, 0.5798], ["N", 0.3396, 0.5022, 0.5794], ["N", 0.5067, 0.838, 0.581], ["N", 0.5041, 0.3328, 0.5817], ["N", 0.6694, 0.6707, 0.5818], ["N", 0.8374, 0.0031, 0.579], ["N", 0.6731, 0.1658, 0.5811], ["N", 0.8355, 0.4968, 0.5814], ["N", 0.997, 0.8297, 0.5788], ["N", 0.0072, 0.3355, 0.5806], ["Ga", 0.1674, 0.6666, 0.5391], ["Ga", 0.3328, 0.9991, 0.5397], ["Ga", 0.1673, 0.1678, 0.5388], ["Ga", 0.3344, 0.5003, 0.5389], ["Ga", 0.5018, 0.8343, 0.5396], ["Ga", 0.5005, 0.3339, 0.5397], ["Ga", 0.6672, 0.6678, 0.5402], ["Ga", 0.8331, 0.9999, 0.5387], ["Ga", 0.6677, 0.1664, 0.5393], ["Ga", 0.8336, 0.5001, 0.5396], ["Ga", 0.9988, 0.8321, 0.5385], ["Ga", 0.0012, 0.3336, 0.5391], ["N", 0.0, 0.5, 0.5256], ["N", 0.1667, 0.8333, 0.5256], ["N", 0.0, 0.0, 0.5256], ["N", 0.1667, 0.3333, 0.5256], ["N", 0.3333, 0.6667, 0.5256], ["N", 0.3333, 0.1667, 0.5256], ["N", 0.5, 0.5, 0.5256], ["N", 0.6667, 0.8333, 0.5256], ["N", 0.5, 0.0, 0.5256], ["N", 0.6667, 0.3333, 0.5256], ["N", 0.8333, 0.6667, 0.5256], ["N", 0.8333, 0.1667, 0.5256], ["Ga", 0.0, 0.5, 0.4841], ["Ga", 0.1667, 0.8333, 0.4841], ["Ga", 0.0, 0.0, 0.4841], ["Ga", 0.1667, 0.3333, 0.4841], ["Ga", 0.3333, 0.6667, 0.4841], ["Ga", 0.3333, 0.1667, 0.4841], ["Ga", 0.5, 0.5, 0.4841], ["Ga", 0.6667, 0.8333, 0.4841], ["Ga", 0.5, 0.0, 0.4841], ["Ga", 0.6667, 0.3333, 0.4841], ["Ga", 0.8333, 0.6667, 0.4841], ["Ga", 0.8333, 0.1667, 0.4841], ["N", 0.1667, 0.6667, 0.4706], ["N", 0.3333, 1.0, 0.4706], ["N", 0.1667, 0.1667, 0.4706], ["N", 0.3333, 0.5, 0.4706], ["N", 0.5, 0.8333, 0.4706], ["N", 0.5, 0.3333, 0.4706], ["N", 0.6667, 0.6667, 0.4706], ["N", 0.8333, 1.0, 0.4706], ["N", 0.6667, 0.1667, 0.4706], ["N", 0.8333, 0.5, 0.4706], ["N", 0.0, 0.8333, 0.4706], ["N", 1.0, 0.3333, 0.4706], ["Ga", 0.1667, 0.6667, 0.4291], ["Ga", 0.3333, 1.0, 0.4291], ["Ga", 0.1667, 0.1667, 0.4291], ["Ga", 0.3333, 0.5, 0.4291], ["Ga", 0.5, 0.8333, 0.4291], ["Ga", 0.5, 0.3333, 0.4291], ["Ga", 0.6667, 0.6667, 0.4291], ["Ga", 0.8333, 1.0, 0.4291], ["Ga", 0.6667, 0.1667, 0.4291], ["Ga", 0.8333, 0.5, 0.4291], ["Ga", 0.0, 0.8333, 0.4291], ["Ga", 1.0, 0.3333, 0.4291], ["N", 0.0, 0.5, 0.4156], ["N", 0.1667, 0.8333, 0.4156], ["N", 0.0, 0.0, 0.4156], ["N", 0.1667, 0.3333, 0.4156], ["N", 0.3333, 0.6667, 0.4156], ["N", 0.3333, 0.1667, 0.4156], ["N", 0.5, 0.5, 0.4156], ["N", 0.6667, 0.8333, 0.4156], ["N", 0.5, 0.0, 0.4156], ["N", 0.6667, 0.3333, 0.4156], ["N", 0.8333, 0.6667, 0.4156], ["N", 0.8333, 0.1667, 0.4156], ["Ga", 0.0, 0.5, 0.3741], ["Ga", 0.1667, 0.8333, 0.3741], ["Ga", 0.0, 0.0, 0.3741], ["Ga", 0.1667, 0.3333, 0.3741], ["Ga", 0.3333, 0.6667, 0.3741], ["Ga", 0.3333, 0.1667, 0.3741], ["Ga", 0.5, 0.5, 0.3741], ["Ga", 0.6667, 0.8333, 0.3741], ["Ga", 0.5, 0.0, 0.3741], ["Ga", 0.6667, 0.3333, 0.3741], ["Ga", 0.8333, 0.6667, 0.3741], ["Ga", 0.8333, 0.1667, 0.3741], ["N", 0.1667, 0.6667, 0.3606], ["N", 0.3333, 1.0, 0.3606], ["N", 0.1667, 0.1667, 0.3606], ["N", 0.3333, 0.5, 0.3606], ["N", 0.5, 0.8333, 0.3606], ["N", 0.5, 0.3333, 0.3606], ["N", 0.6667, 0.6667, 0.3606], ["N", 0.8333, 1.0, 0.3606], ["N", 0.6667, 0.1667, 0.3606], ["N", 0.8333, 0.5, 0.3606], ["N", 0.0, 0.8333, 0.3606], ["N", 1.0, 0.3333, 0.3606], ["H", 0.3333, 1.0, 0.339], ["H", 0.1667, 0.1667, 0.339], ["H", 0.3333, 0.5, 0.339], ["H", 0.5, 0.8333, 0.339], ["H", 0.6667, 0.6667, 0.339], ["H", 0.6667, 0.1667, 0.339], ["H", 0.8333, 0.5, 0.339], ["H", 0.0, 0.8333, 0.339], ["H", 1.0, 0.3333, 0.339], ["Ga", 0.9963, 0.4966, 0.0008], ["Ga", 0.1654, 0.8325, 0.9986], ["Ga", 0.9932, 0.0007, 0.999], ["Ga", 0.1648, 0.3292, 0.9999], ["Ga", 0.3301, 0.6655, 0.0027], ["Ga", 0.3507, 0.174, 1.0], ["Ga", 0.4962, 0.4996, 0.9995], ["Ga", 0.6584, 0.8313, 0.999], ["Ga", 0.5036, 0.0017, 0.0016], ["Ga", 0.6606, 0.3258, 0.9991], ["Ga", 0.8269, 0.6646, 0.0003], ["Ga", 0.8337, 0.1819, 0.9993], ["N", 0.1634, 0.6655, 0.0134], ["N", 0.3324, 0.9976, 0.0126], ["N", 0.1718, 0.1621, 0.0117], ["N", 0.3289, 0.4992, 0.0134], ["N", 0.4939, 0.8288, 0.0148], ["N", 0.505, 0.342, 0.0151], ["N", 0.6621, 0.6674, 0.014], ["N", 0.8263, 0.0057, 0.0121], ["N", 0.6649, 0.1685, 0.0153], ["N", 0.8301, 0.4968, 0.0128], ["N", 0.9986, 0.8334, 0.0121], ["N", 0.0024, 0.3369, 0.0151], ["Ga", 0.1659, 0.6664, 0.0551], ["Ga", 0.333, 0.9996, 0.0546], ["Ga", 0.1675, 0.1656, 0.0541], ["Ga", 0.3329, 0.4995, 0.055], ["Ga", 0.5, 0.8329, 0.0556], ["Ga", 0.5015, 0.335, 0.0555], ["Ga", 0.6657, 0.6665, 0.0548], ["Ga", 0.8316, 0.0012, 0.0541], ["Ga", 0.6672, 0.1677, 0.0555], ["Ga", 0.8321, 0.4988, 0.0545], ["Ga", 0.9998, 0.8332, 0.0541], ["Ga", 0.9999, 0.3336, 0.0555], ["N", 0.0, 0.5, 0.0685], ["N", 0.1667, 0.8333, 0.0685], ["N", 0.0, 0.0, 0.0685], ["N", 0.1667, 0.3333, 0.0685], ["N", 0.3333, 0.6667, 0.0685], ["N", 0.3333, 0.1667, 0.0685], ["N", 0.5, 0.5, 0.0685], ["N", 0.6667, 0.8333, 0.0685], ["N", 0.5, 0.0, 0.0685], ["N", 0.6667, 0.3333, 0.0685], ["N", 0.8333, 0.6667, 0.0685], ["N", 0.8333, 0.1667, 0.0685], ["Ga", 0.0, 0.5, 0.11], ["Ga", 0.1667, 0.8333, 0.11], ["Ga", 0.0, 0.0, 0.11], ["Ga", 0.1667, 0.3333, 0.11], ["Ga", 0.3333, 0.6667, 0.11], ["Ga", 0.3333, 0.1667, 0.11], ["Ga", 0.5, 0.5, 0.11], ["Ga", 0.6667, 0.8333, 0.11], ["Ga", 0.5, 0.0, 0.11], ["Ga", 0.6667, 0.3333, 0.11], ["Ga", 0.8333, 0.6667, 0.11], ["Ga", 0.8333, 0.1667, 0.11], ["N", 0.1667, 0.6667, 0.1235], ["N", 0.3333, 1.0, 0.1235], ["N", 0.1667, 0.1667, 0.1235], ["N", 0.3333, 0.5, 0.1235], ["N", 0.5, 0.8333, 0.1235], ["N", 0.5, 0.3333, 0.1235], ["N", 0.6667, 0.6667, 0.1235], ["N", 0.8333, 1.0, 0.1235], ["N", 0.6667, 0.1667, 0.1235], ["N", 0.8333, 0.5, 0.1235], ["N", 0.0, 0.8333, 0.1235], ["N", 1.0, 0.3333, 0.1235], ["Ga", 0.1667, 0.6667, 0.165], ["Ga", 0.3333, 1.0, 0.165], ["Ga", 0.1667, 0.1667, 0.165], ["Ga", 0.3333, 0.5, 0.165], ["Ga", 0.5, 0.8333, 0.165], ["Ga", 0.5, 0.3333, 0.165], ["Ga", 0.6667, 0.6667, 0.165], ["Ga", 0.8333, 1.0, 0.165], ["Ga", 0.6667, 0.1667, 0.165], ["Ga", 0.8333, 0.5, 0.165], ["Ga", 0.0, 0.8333, 0.165], ["Ga", 1.0, 0.3333, 0.165], ["N", 0.0, 0.5, 0.1785], ["N", 0.1667, 0.8333, 0.1785], ["N", 0.0, 0.0, 0.1785], ["N", 0.1667, 0.3333, 0.1785], ["N", 0.3333, 0.6667, 0.1785], ["N", 0.3333, 0.1667, 0.1785], ["N", 0.5, 0.5, 0.1785], ["N", 0.6667, 0.8333, 0.1785], ["N", 0.5, 0.0, 0.1785], ["N", 0.6667, 0.3333, 0.1785], ["N", 0.8333, 0.6667, 0.1785], ["N", 0.8333, 0.1667, 0.1785], ["Ga", 0.0, 0.5, 0.22], ["Ga", 0.1667, 0.8333, 0.22], ["Ga", 0.0, 0.0, 0.22], ["Ga", 0.1667, 0.3333, 0.22], ["Ga", 0.3333, 0.6667, 0.22], ["Ga", 0.3333, 0.1667, 0.22], ["Ga", 0.5, 0.5, 0.22], ["Ga", 0.6667, 0.8333, 0.22], ["Ga", 0.5, 0.0, 0.22], ["Ga", 0.6667, 0.3333, 0.22], ["Ga", 0.8333, 0.6667, 0.22], ["Ga", 0.8333, 0.1667, 0.22], ["N", 0.1667, 0.6667, 0.2335], ["N", 0.3333, 1.0, 0.2335], ["N", 0.1667, 0.1667, 0.2335], ["N", 0.3333, 0.5, 0.2335], ["N", 0.5, 0.8333, 0.2335], ["N", 0.5, 0.3333, 0.2335], ["N", 0.6667, 0.6667, 0.2335], ["N", 0.8333, 1.0, 0.2335], ["N", 0.6667, 0.1667, 0.2335], ["N", 0.8333, 0.5, 0.2335], ["N", 0.0, 0.8333, 0.2335], ["N", 1.0, 0.3333, 0.2335], ["H", 0.3333, 1.0, 0.2551], ["H", 0.1667, 0.1667, 0.2551], ["H", 0.3333, 0.5, 0.2551], ["H", 0.5, 0.8333, 0.2551], ["H", 0.6667, 0.6667, 0.2551], ["H", 0.6667, 0.1667, 0.2551], ["H", 0.8333, 0.5, 0.2551], ["H", 0.0, 0.8333, 0.2551], ["H", 1.0, 0.3333, 0.2551], ["O", 0.4694, 0.1698, 0.6736], ["Si", 0.3519, 0.5258, 0.6451], ["O", 0.0005, 0.2887, 0.8472], ["O", 0.5917, 0.075, 0.735], ["O", 0.0329, 0.0977, 0.9188], ["O", 0.9432, 0.8307, 0.8751], ["Ga", 0.3509, 0.1992, 0.7177], ["O", 0.0508, 0.457, 0.8035], ["O", 0.8046, 0.4265, 0.9242], ["O", 0.7815, 0.6106, 0.9639], ["Ga", 0.8008, 0.8632, 0.8768], ["Si", 0.0828, 0.902, 0.8565], ["O", 0.0809, 0.271, 0.9662], ["O", 0.1885, 0.0593, 0.8682], ["O", 0.3784, 0.8454, 0.7045], ["Si", 0.7083, 0.101, 0.712], ["Si", 0.9167, 0.0176, 0.7101], ["O", 0.7192, 0.8951, 0.6333], ["Ga", 0.1008, 0.2868, 0.929], ["O", 0.3781, 0.8645, 0.7583], ["Si", 0.9631, 0.3867, 0.7747], ["O", 0.6805, 0.2971, 0.6377], ["O", 0.5128, 0.3452, 0.9237], ["O", 0.3576, 0.6646, 0.6313], ["O", 0.8773, 0.2149, 0.778], ["O", 0.0723, 0.7613, 0.6276], ["O", 0.4668, 0.4922, 0.6331], ["O", 0.9677, 0.4545, 0.6335], ["O", 0.9117, 0.7296, 0.782], ["O", 0.5309, 0.0858, 0.7891], ["Si", 0.7851, 0.4925, 0.8947], ["O", 0.1667, 0.6736, 0.9096], ["O", 0.3105, 0.1678, 0.6314], ["O", 0.062, 0.4111, 0.7466], ["O", 0.7824, 0.0666, 0.9342], ["O", 0.5693, 0.1241, 0.9234], ["O", 0.5922, 0.7386, 0.9634], ["Si", 0.3042, 0.8866, 0.7297], ["O", 0.4502, 0.3536, 0.7367], ["Si", 0.1104, 0.4377, 0.8335], ["Si", 0.6565, 0.2638, 0.8513], ["O", 0.4847, 0.6954, 0.815], ["O", 0.6249, 0.7556, 0.8654], ["O", 0.7584, 0.986, 0.7172], ["Ga", 0.8244, 0.4825, 0.6433], ["O", 0.4079, 0.4727, 0.7805], ["Si", 0.4064, 0.5233, 0.8124], ["O", 0.468, 0.5811, 0.9216], ["O", 0.8382, 0.2557, 0.7179], ["O", 0.3572, 0.5593, 0.6786], ["Si", 0.9861, 0.773, 0.7154], ["Si", 0.4997, 0.4062, 0.7684], ["O", 0.0393, 0.5354, 0.9579], ["Si", 0.8095, 0.0538, 0.7897], ["Si", 0.4202, 0.4188, 0.9313], ["Si", 0.8505, 0.1478, 0.8523], ["O", 0.6686, 0.1114, 0.6791], ["O", 0.4937, 0.162, 0.8407], ["Si", 0.9084, 0.3907, 0.9408], ["O", 0.7891, 0.8499, 0.9176], ["Ga", 0.2041, 0.1184, 0.9034], ["O", 0.3337, 0.0441, 0.7314], ["O", 0.9604, 0.9055, 0.7205], ["Si", 0.1118, 0.7851, 0.6607], ["Si", 0.8743, 0.009, 0.6435], ["O", 0.9027, 0.9757, 0.7855], ["Si", 0.5433, 0.2112, 0.8076], ["Si", 0.582, 0.1462, 0.656], ["Si", 0.8305, 0.5853, 0.7634], ["Si", 0.1774, 0.6798, 0.9436], ["Si", 0.0042, 0.3085, 0.7191], ["O", 0.3093, 0.0883, 0.9285], ["O", 0.8654, 0.0488, 0.8747], ["O", 0.1471, 0.5618, 0.8565], ["O", 0.5094, 0.0257, 0.6329], ["O", 0.4933, 0.2019, 0.9703], ["O", 0.6652, 0.518, 0.7687], ["O", 0.9161, 0.9449, 0.9635], ["O", 0.1835, 0.8084, 0.9601], ["O", 0.9346, 0.5636, 0.879], ["O", 0.1934, 0.3887, 0.6337], ["Ga", 0.7528, 0.6872, 0.9346], ["O", 0.0422, 0.907, 0.8233], ["O", 0.5761, 0.9859, 0.9683], ["O", 0.023, 0.1712, 0.7235], ["O", 0.7387, 0.1904, 0.8641], ["O", 0.8968, 0.1693, 0.6335], ["O", 0.2542, 0.4394, 0.8265], ["O", 0.8245, 0.2981, 0.9685], ["O", 0.7734, 0.5992, 0.6319], ["O", 0.1528, 0.8024, 0.8619], ["O", 0.9949, 0.9907, 0.629], ["O", 0.2271, 0.9465, 0.666], ["Si", 0.6091, 0.6935, 0.8343], ["O", 0.4693, 0.2808, 0.7904], ["Si", 0.3067, 0.1148, 0.6627], ["O", 0.7885, 0.0617, 0.8232], ["Si", 0.8822, 0.9963, 0.9344], ["O", 0.8763, 0.4683, 0.769], ["O", 0.9178, 0.0316, 0.6761], ["O", 0.6579, 0.9546, 0.7749], ["O", 0.4039, 0.4164, 0.9652], ["O", 0.3195, 0.6671, 0.9545], ["Si", 0.4778, 0.7143, 0.9392], ["Ga", 0.3152, 0.6953, 0.6826], ["Ga", 0.0254, 0.3404, 0.652], ["O", 0.5238, 0.8554, 0.921], ["O", 0.7312, 0.5981, 0.9022], ["O", 0.254, 0.1841, 0.6863], ["O", 0.271, 0.3195, 0.9141], ["O", 0.7061, 0.3205, 0.8185], ["O", 0.8633, 0.6352, 0.7305], ["O", 0.9919, 0.3537, 0.9178], ["Si", 0.4731, 0.1881, 0.9356], ["O", 0.5292, 0.5202, 0.8321], ["O", 0.0642, 0.3791, 0.6886], ["Si", 0.5372, 0.9885, 0.7647], ["O", 0.9766, 0.7456, 0.6812], ["Si", 0.6135, 0.0129, 0.9355], ["Si", 0.9071, 0.8465, 0.8022], ["Si", 0.1018, 0.652, 0.8764], ["O", 0.6698, 0.3762, 0.8742], ["O", 0.7641, 0.7686, 0.8205], ["O", 0.1558, 0.6719, 0.6693], ["O", 0.1329, 0.793, 0.7278]]}, "definitions": "The barrier for holes is the channel's valence edge less the insulator's, and that for electrons is the insulator's conduction edge less the channel's. By our own rule, the glass's valence edge passes over one filled level for every 20 anions, which in oxides usually puts it 0.2 to 0.7 eV under the highest, and with nitrogen can put it further. Its conduction edge passes over up to as many empty levels that are spread over fewer than ten atoms.", "run_times": ["r²SCAN and HSE06 on the channel's crystal (4 atoms): 11 s on 16 vCPUs (Intel Xeon).", "melt, quench and vibrations of the glass with PET-MAD, 6 runs (116 atoms): 928 to 2,333 s each on 4 vCPUs (AMD EPYC, Intel Xeon).", "r²SCAN relaxation of the glass in the DFT code, 6 runs (116 atoms): 116 to 770 s each on 16 vCPUs (AMD EPYC, Intel Xeon).", "levels of the glass in the DFT code, once with HSE06 and twice with dielectric-dependent PBE0, 6 runs (116 atoms): 387 to 1,150 s each on 16 vCPUs (AMD EPYC, Intel Xeon).", "melt and quench of the insulator on the channel with PET-MAD, 10 runs (293 atoms): 918 to 1,964 s each on 16 vCPUs (AMD EPYC, Intel Xeon).", "r²SCAN relaxation of the stack in the DFT code, 10 runs (383 atoms): 296 to 545 s each on 16 vCPUs (AMD EPYC, Intel Xeon)."]}